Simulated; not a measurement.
{"material": "amorphous SiO₂/largely crystalline HfO₂ with an oxide layer of 75% Bi and 25% La", "family": "dipole layers between amorphous silica and largely crystalline hafnia", "design": {"dopant": "La", "codopant": "Bi", "share": 75}, "added_cations_1e14_per_cm2": {"Bi": 5.44, "La": 1.81}, "method": "Learned potentials made this structure. NEP89 quenched the two films, and PET-MAD relaxed them, and then, with every mass set to 25 u, melted the middle of the stack at 5000 K, held it at 3200 K for 4.5 ps, cooled it to 1400 K in 9 ps and then to 100 K, and relaxed it. r²SCAN at 500 eV (PAW, Γ point, dipole correction) then relaxed it for up to 12 steps, towards 0.12 eV/Å. Atoms tagged 0 stayed where the potentials put them, and those tagged 2 moved as one body. The undoped stacks' and crystalline oxides' values were calculated beforehand in the DFT code, with the same PAW files. A threshold shift is the vacuum step of a blank, which is the same stack with a layer of HfO₂, less this stack's.", "check_against_measurements": "This method missed its check: for six elements, differences between mean shifts were 0.32 V off, where 0.25 was allowed and predicting no change gives 0.44. That supports a large change's direction, and not its size. The other quantities are unchecked. No measured shift was compared for Bi.", "limits": "There is no silicon channel, gate metal or fixed charge, and the layer was put at the interface by hand. The potentials have no explicit long-range electrostatics. PET-MAD's energies favour large dipoles more than r²SCAN's do, so it probably exaggerates differences between layers. The slab's free faces can set its gap. The melt's height is fixed by an assumed volume for each oxide, which the added thickness mostly repeats.", "note": "This is one small glass. Its step scatters from glass to glass by 0.6 to 1.2 V, depending on the layer, so only the mean of many is a prediction. A state's shares are as the DFT code divides it among the atoms, and another division would give other shares.", "zero_of_the_shifts": "The blank only adds HfO₂ to HfO₂, which should shift nothing, yet its vacuum step lies 0.26 ± 0.05 V from that of the stack with no layer, for an unknown cause. So the zero of these shifts is unsure by about that much, and those from the blank were mostly more negative than the measured ones.", "threshold_shift_of_all_cells_V": {"mean": -0.705, "standard_error": 0.06, "cells": 126, "mean_from_the_stack_with_no_layer": -0.448}, "r2SCAN": {"vacuum_step_hafnia_less_silica_eV": -1.473, "slab_gap_eV": 3.389, "highest_filled_state_shares": {"O": 0.85, "Si": 0.03, "Hf": 0.01, "Bi": 0.1, "La": 0.01}, "lowest_empty_state_shares": {"O": 0.4, "Si": 0.02, "Hf": 0.01, "Bi": 0.57, "La": 0.0}, "threshold_shift_V": -0.304, "largest_force_left_eV_per_angstrom": 0.481, "dopants": {"Bi": {"effective_coordination_number": 3.4, "oxygen_bond_angstrom": 2.155, "share_of_its_oxygens_on_Si": 0.53, "share_of_its_oxygens_on_Hf": 0.47}, "La": {"effective_coordination_number": 5.72, "oxygen_bond_angstrom": 2.454, "share_of_its_oxygens_on_Si": 0.33, "share_of_its_oxygens_on_Hf": 0.75}}, "Si_O_Si_bridges": 41, "oxygens_on_one_Si": 14, "O_O_bonds": 0}, "structure_from_the_learned_potentials": {"cell_angstrom": [10.5, 10.5, 30.0], "elements": "O O Si O Si Si Si O O O O Si O O O O O O O Si O Si O Si O Si Si O O Si O Si O O O O O Si O O Si O Si Si O O Si O O O O Si Si O O O Si O Si O O O O O O O O Si O Si Si O O O O O Hf O O Hf Hf Hf O O Hf O O O O O Hf O O Hf Hf Hf Hf O O O O O Hf O Hf O O O Hf O O O O O O O Hf Hf Hf Hf Hf O Hf Hf O O O O O O Hf O O Hf O O O Hf O O Hf O O O O Bi O O La O Bi O O Bi O Bi La O O O O Bi Bi O", "tags": "10101110010010010110101010010010010000111011101000000100111001110110001011212111111121122221121212111121122121122222111111212111111121111221111111111111111111111111", "positions_angstrom": [[3.578, 1.373, 10.07], [4.858, 1.587, 7.669], [3.367, 7.267, 10.007], [4.294, 5.002, 6.747], [10.39, 0.889, 10.978], [4.408, 5.087, 14.819], [0.876, 7.926, 13.858], [9.667, 4.363, 6.151], [8.791, 8.791, 8.295], [1.014, 10.352, 11.327], [9.619, 6.216, 7.815], [8.195, 3.984, 6.772], [4.492, 6.285, 10.73], [8.882, 0.385, 5.2], [7.023, 5.058, 6.416], [8.92, 3.949, 11.03], [2.601, 3.229, 5.936], [10.055, 3.201, 13.419], [6.619, 4.637, 10.515], [2.325, 1.642, 6.036], [3.599, 4.379, 16.12], [7.65, 1.052, 6.046], [10.107, 7.242, 10.142], [9.894, 7.629, 8.551], [3.044, 8.725, 10.497], [5.708, 5.776, 7.004], [1.197, 8.036, 6.275], [1.158, 7.496, 12.323], [0.794, 8.129, 7.873], [0.125, 5.529, 6.721], [6.791, 7.415, 10.844], [8.999, 10.402, 8.3], [2.305, 1.253, 7.639], [3.214, 4.705, 20.192], [0.942, 1.291, 5.294], [7.701, 0.554, 7.598], [5.988, 5.991, 8.592], [3.509, 1.893, 8.546], [7.027, 10.076, 11.403], [9.806, 8.406, 13.876], [6.018, 6.128, 10.182], [0.524, 9.231, 5.423], [6.487, 8.612, 11.965], [0.775, 6.552, 11.073], [0.484, 2.422, 11.033], [8.339, 3.732, 8.369], [10.266, 3.649, 11.872], [3.242, 3.494, 8.556], [4.696, 9.592, 7.112], [5.389, 7.23, 6.342], [7.774, 2.646, 5.993], [4.857, 0.524, 6.411], [4.173, 8.086, 7.02], [7.28, 2.08, 10.38], [3.883, 7.493, 8.514], [3.593, 0.827, 5.427], [7.779, 3.594, 9.956], [1.749, 9.232, 14.32], [8.366, 8.142, 14.565], [1.544, 5.079, 7.381], [6.196, 0.616, 5.512], [7.278, 8.14, 13.35], [4.976, 8.81, 12.395], [8.34, 6.797, 15.49], [0.556, 6.672, 5.654], [9.453, 0.515, 9.707], [2.051, 6.338, 10.11], [10.387, 0.167, 5.78], [2.803, 8.039, 6.159], [2.924, 4.26, 7.151], [7.523, 1.106, 11.687], [10.269, 0.291, 7.39], [7.526, 2.712, 20.046], [8.504, 1.198, 21.989], [6.112, 4.571, 22.976], [8.126, 7.992, 18.108], [1.837, 6.317, 23.953], [5.06, 6.343, 21.528], [10.413, 0.401, 16.234], [8.972, 7.994, 20.04], [1.572, 6.358, 20.195], [3.644, 1.33, 18.159], [5.088, 2.979, 18.118], [8.494, 8.029, 22.044], [9.522, 1.068, 23.731], [7.749, 6.304, 20.413], [2.347, 3.043, 18.379], [6.11, 1.07, 22.983], [8.308, 2.818, 24.078], [3.166, 8.069, 23.914], [7.0, 6.323, 22.358], [2.182, 6.118, 18.201], [3.051, 8.078, 20.202], [1.837, 9.814, 23.956], [4.079, 8.063, 22.086], [7.0, 2.819, 22.358], [1.485, 2.844, 20.219], [8.306, 6.313, 24.073], [4.33, 6.64, 14.426], [9.996, 9.818, 19.166], [0.506, 8.082, 20.678], [8.136, 9.518, 15.454], [9.524, 4.569, 23.718], [7.588, 2.648, 15.868], [9.07, 4.613, 19.931], [3.162, 1.066, 23.904], [0.085, 2.81, 23.015], [0.564, 1.026, 20.7], [7.0, 9.82, 22.361], [8.525, 4.41, 21.935], [2.568, 6.34, 22.093], [8.305, 9.814, 24.084], [0.084, 6.316, 23.017], [0.084, 9.814, 23.026], [6.109, 8.07, 22.985], [0.797, 4.564, 24.791], [4.111, 4.582, 22.079], [4.098, 1.08, 22.051], [9.069, 9.696, 17.313], [7.084, 2.726, 17.968], [3.77, 4.69, 18.231], [10.011, 2.843, 19.368], [9.522, 8.069, 23.727], [6.974, 6.383, 17.119], [3.164, 4.57, 23.903], [1.1, 6.676, 14.855], [3.296, 8.579, 16.503], [2.565, 9.843, 22.073], [5.176, 0.169, 18.067], [5.063, 2.831, 21.538], [1.544, 9.799, 20.216], [5.048, 9.806, 21.468], [0.797, 1.069, 24.8], [9.05, 1.054, 20.006], [5.963, 7.947, 16.491], [2.563, 2.852, 22.071], [2.269, 10.134, 18.347], [1.836, 2.816, 23.951], [0.796, 8.063, 24.798], [7.776, 9.793, 20.456], [1.742, 9.859, 16.301], [7.918, 4.587, 18.055], [5.28, 6.012, 18.246], [3.15, 1.176, 20.173], [2.927, 4.666, 13.824], [3.134, 10.389, 11.654], [8.188, 0.949, 18.048], [0.552, 5.058, 11.705], [9.058, 1.191, 14.512], [9.146, 0.88, 12.085], [0.393, 6.348, 16.814], [2.919, 2.062, 13.352], [6.03, 5.132, 15.697], [3.698, 3.614, 12.175], [5.223, 4.04, 13.705], [2.07, 2.984, 15.067], [4.618, 8.523, 18.435], [0.607, 4.626, 20.73], [0.259, 8.439, 16.942], [7.059, 1.789, 13.082], [2.825, 1.149, 16.215], [4.725, 8.594, 14.87], [7.296, 4.043, 14.282], [10.075, 6.297, 19.209]]}, "structure_after_r2SCAN": {"cell_angstrom": [10.5, 10.5, 30.0], "elements": "O O Si O Si Si Si O O O O Si O O O O O O O Si O Si O Si O Si Si O O Si O Si O O O O O Si O O Si O Si Si O O Si O O O O Si Si O O O Si O Si O O O O O O O O Si O Si Si O O O O O Hf O O Hf Hf Hf O O Hf O O O O O Hf O O Hf Hf Hf Hf O O O O O Hf O Hf O O O Hf O O O O O O O Hf Hf Hf Hf Hf O Hf Hf O O O O O O Hf O O Hf O O O Hf O O Hf O O O O Bi O O La O Bi O O Bi O Bi La O O O O Bi Bi O", "tags": "10101110010010010110101010010010010000111011101000000100111001110110001011212111111121122221121212111121122121122222111111212111111121111221111111111111111111111111", "positions_angstrom": [[3.577, 1.407, 10.07], [4.858, 1.587, 7.669], [3.325, 7.349, 9.995], [4.294, 5.002, 6.747], [10.324, 1.0, 10.958], [4.06, 5.662, 14.465], [0.814, 8.147, 13.672], [9.667, 4.363, 6.151], [8.791, 8.791, 8.295], [0.957, 10.495, 11.342], [9.619, 6.216, 7.815], [8.195, 3.984, 6.772], [4.452, 6.35, 10.733], [8.882, 0.385, 5.2], [7.023, 5.058, 6.416], [8.767, 4.036, 11.016], [2.601, 3.229, 5.936], [10.015, 3.389, 13.325], [6.446, 4.549, 10.475], [2.325, 1.642, 6.036], [3.298, 5.04, 15.793], [7.65, 1.052, 6.046], [10.071, 7.297, 10.134], [9.894, 7.629, 8.551], [2.905, 8.81, 10.408], [5.708, 5.776, 7.004], [1.197, 8.036, 6.275], [1.19, 7.606, 12.206], [0.794, 8.129, 7.873], [0.125, 5.529, 6.721], [6.836, 7.306, 10.794], [8.999, 10.402, 8.3], [2.305, 1.253, 7.639], [2.941, 5.347, 19.819], [0.942, 1.291, 5.294], [7.701, 0.554, 7.598], [5.988, 5.991, 8.592], [3.509, 1.893, 8.546], [7.252, 9.943, 11.036], [9.712, 8.473, 13.612], [5.964, 6.09, 10.169], [0.524, 9.231, 5.423], [6.509, 8.645, 11.716], [0.767, 6.626, 11.013], [0.374, 2.549, 10.91], [8.339, 3.732, 8.369], [10.17, 3.763, 11.75], [3.242, 3.494, 8.556], [4.696, 9.592, 7.112], [5.389, 7.23, 6.342], [7.774, 2.646, 5.993], [4.857, 0.524, 6.411], [4.173, 8.086, 7.02], [7.231, 2.057, 10.252], [3.883, 7.493, 8.514], [3.593, 0.827, 5.427], [7.685, 3.581, 9.913], [1.62, 9.499, 14.084], [8.285, 8.429, 14.344], [1.544, 5.079, 7.381], [6.196, 0.616, 5.512], [7.139, 8.247, 13.207], [5.002, 9.01, 12.006], [8.185, 7.158, 15.385], [0.556, 6.672, 5.654], [9.436, 0.55, 9.686], [2.04, 6.366, 10.059], [10.387, 0.167, 5.78], [2.803, 8.039, 6.159], [2.924, 4.26, 7.151], [7.446, 1.004, 11.496], [10.269, 0.291, 7.39], [7.204, 3.168, 19.68], [8.259, 1.794, 21.596], [5.849, 5.195, 22.577], [7.955, 8.601, 17.808], [1.574, 6.941, 23.554], [4.806, 6.968, 21.151], [10.245, 0.917, 15.831], [8.781, 8.608, 19.704], [1.314, 6.947, 19.859], [3.318, 2.128, 17.755], [4.7, 3.792, 17.848], [8.221, 8.64, 21.66], [9.259, 1.693, 23.331], [7.448, 6.945, 19.992], [2.016, 3.702, 18.009], [5.847, 1.695, 22.584], [8.045, 3.442, 23.678], [2.904, 8.693, 23.515], [6.737, 6.947, 21.958], [1.869, 6.754, 17.875], [2.888, 8.758, 19.773], [1.574, 10.439, 23.557], [3.827, 8.691, 21.69], [6.738, 3.444, 21.959], [1.207, 3.471, 19.861], [8.043, 6.937, 23.674], [4.046, 7.229, 14.162], [9.824, 10.394, 18.829], [0.316, 8.695, 20.337], [8.084, 9.867, 15.103], [9.261, 5.193, 23.318], [7.124, 3.256, 15.652], [8.755, 5.198, 19.522], [2.9, 1.691, 23.504], [-0.177, 3.435, 22.615], [0.338, 1.63, 20.321], [6.738, 10.445, 21.962], [8.232, 5.027, 21.522], [2.328, 6.99, 21.706], [8.043, 10.439, 23.684], [-0.178, 6.94, 22.618], [-0.179, 10.439, 22.627], [5.847, 8.695, 22.585], [0.534, 5.188, 24.391], [3.859, 5.209, 21.69], [3.844, 1.713, 21.656], [8.978, 10.224, 16.961], [6.573, 3.007, 17.692], [3.521, 5.462, 17.862], [9.73, 3.447, 19.027], [9.26, 8.693, 23.327], [6.721, 6.964, 17.09], [2.902, 5.195, 23.503], [1.044, 6.947, 14.724], [3.338, 9.399, 16.208], [2.334, 10.472, 21.684], [5.204, 1.348, 17.731], [4.804, 3.462, 21.145], [1.355, 10.41, 19.814], [4.813, 10.434, 21.017], [0.534, 1.693, 24.4], [8.829, 1.636, 19.621], [5.86, 8.624, 16.291], [2.315, 3.462, 21.683], [2.114, 10.784, 17.959], [1.573, 3.44, 23.552], [0.533, 8.687, 24.399], [7.523, 10.395, 20.059], [1.587, 10.407, 15.932], [7.549, 5.111, 17.796], [4.943, 6.855, 18.051], [2.918, 1.806, 19.767], [2.786, 5.143, 13.38], [3.08, 10.46, 11.612], [8.025, 1.454, 17.63], [0.465, 5.152, 11.612], [8.521, 1.728, 14.346], [9.053, 1.071, 12.032], [0.125, 6.828, 16.573], [2.694, 2.509, 13.116], [5.77, 5.874, 15.574], [3.71, 3.89, 11.931], [5.103, 4.625, 13.554], [1.745, 3.549, 14.685], [4.586, 9.461, 18.163], [0.342, 5.231, 20.383], [0.137, 8.953, 16.631], [6.714, 1.464, 12.848], [2.56, 1.768, 15.855], [4.719, 9.116, 14.581], [7.085, 4.928, 14.337], [9.804, 6.889, 18.899]]}, "run_times": ["melt and quench of 2 cells with the learned potential PET-MAD, 64 runs (164 atoms): 2,636 to 8,797 s each on 4 vCPUs (AMD EPYC, Intel Xeon).", "r²SCAN relaxation, 127 runs (164 atoms): 116 to 1,249 s each on 16 vCPUs (AMD EPYC, Intel Xeon).", "HSE06 single point, 4 runs (164 atoms): 659 to 1,110 s each on 16 vCPUs (Intel Xeon)."]}